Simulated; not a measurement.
{"formula": "La2Pt3Zn6", "space_group": "P-62m", "property": "optical response and colour of a metal", "method": {"name": "r²SCAN", "program": "dft", "known_error": "In our tests on 21 metals, its reflectance near 633 nm missed the measured one by 4 percentage points in the median, but by 19 to 28 in copper, TiN and AuAl₂, and in an earlier test by 38 in VN."}, "notes": ["The spectrum is that of independent particles, without local fields or spin–orbit coupling. The free electrons' damping isn't calculated, but taken as 0.1 eV. The transitions between bands are smeared by 0.1 eV, and their lifetimes, which would smooth peaks and dips, are left out.", "A reflectance is a flat surface's at normal incidence, and the colour is that of its mirror reflection in daylight. They and ε are means over polarisations. The film is free-standing and has that mean ε, and the sunlight is AM1.5G. The sphere is far smaller than the wavelength, and a value for a range is a mean over photon energy.", "r²SCAN misplaces the f levels of La, so the transitions from or to them are unreliable.", "The lowest plasmon is taken as the first energy at which ε₁ rises through zero with an ε₂ under 2, or under 5 if that zero is sharp. The strongest peak of energy loss can lie far higher. Over 8 eV ε₁ often grazes zero, so the plasmon can be many eV wide, and another zero could have counted. Its energy hasn't been tested against measurement."], "values": {"unscreened_plasma_energy_of_free_electrons_eV": 4.05, "least_unscreened_plasma_energy_over_polarisations_eV": 3.5, "polarisation_of_plasmon_and_onset": "along c", "lowest_plasmon_eV": 11.74, "interband_onset_eV": null, "reflectance_percent": {"450 nm": 54, "550 nm": 60, "633 nm": 65, "650 nm": 66}, "permittivity_at_633_nm": {"ε1": -9.6, "ε2": 18}, "interband_ε2": {"0.5 eV": 104, "0.75 eV": 66, "1 eV": 46, "1.25 eV": 32, "1.5 eV": 29, "2 eV": 18, "3 eV": 9.8, "5 eV": 5.4}, "plasmonic_quality_−ε1/ε2_at_633_nm": 0.52, "colour_CIELAB": {"L*": 82, "a*": 1, "b*": 7, "C*": 7}, "sunlight_absorbed_by_an_opaque_piece_percent": 34, "daylight_through_a_10_nm_film_percent": 27, "width_of_hyperbolic_range_eV": 0.0, "absorption_of_a_small_sphere_in_water_um2_per_um3": {"400 to 700 nm": 20, "700 to 1350 nm": 4.1}, "mean_interband_ε2_from_800_to_2500_nm": 51}, "structure": {"cell": {"a": 7.766, "c": 4.02}, "sites": [["La", "2c", "1/3", "2/3", 0], ["Pt", "3g", 0.3915, 0, 0.5], ["Zn", "3f", 0.187, 0, 0], ["Zn", "3g", 0.7244, 0, 0.5]], "relaxed_in": "r²SCAN", "starting_structure": "a calculated one from the Alexandria database"}, "ground_state": {"method": "r²SCAN", "program": "dft", "energy_above_hull_meV_per_atom": 55, "magnetic_order": "none"}, "notes_on_the_results": {"notes": ["The free electrons' plasma energy is 4.05 eV (3.5 across c and 5.0 along c). The plasmon is given for light polarised along c, where the crystal conducts best. That polarisation's ε₁ first rises through zero at 6.54 eV, but with an ε₂ of 3.6 that is too damped to count as a plasmon. With such a loss a zero counts only if its width is under a fifth of its energy, and this one's width is 5.64 eV. The lowest zero that is sharp, or has little loss, is the plasmon at 11.74 eV.", "Up to 8 eV, the mean ε₂ of the transitions between bands has a local peak of 4.3 at 7.3 eV. For light polarised along c, the ε₂ of the transitions between bands is already over 1 at 0.3 eV, the lowest energy that is looked at, so no onset is given. A clear window, in which it stays under 1 just above the plasmon, is looked for only where the plasmon lies under 5 eV.", "The absorption of a small sphere of it in water has no strong, clear peak between 0.5 and 5 eV, but rises to 99 μm² per μm³ by 5 eV. The sphere's plasmon needs ε₁ near −3.5 and a small ε₂.", "From 7.09 eV to 7.27 eV, ε₁ is negative for one polarisation and positive for another, and that is the widest of several such stretches. But to count as hyperbolic it has to be larger in size than ε₂ in both, and no such range is 0.05 eV wide. Within that stretch it comes nearest at 7.16 eV, where ε is −0.82 + 3.8i across c and 0.34 + 4.1i along c."]}, "run_times": {"this_property": ["r²SCAN single point with independent-particle optics (11 atoms, 396 k-points, 177 bands, k·p interpolation between the k-points): 2.5 min on 4 vCPUs (AMD EPYC)."]}}